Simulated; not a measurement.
{"material": "amorphous SiO₂/largely crystalline HfO₂ with an oxide layer of 50% La and 50% Na", "family": "dipole layers between amorphous silica and largely crystalline hafnia", "design": {"dopant": "Na", "codopant": "La", "share": 50}, "added_cations_1e14_per_cm2": {"La": 3.63, "Na": 3.63}, "method": "Learned potentials made this structure. NEP89 quenched the two films, and PET-MAD relaxed them, and then, with every mass set to 25 u, melted the middle of the stack at 5000 K, held it at 3200 K for 4.5 ps, cooled it to 1400 K in 9 ps and then to 100 K, and relaxed it. r²SCAN at 500 eV (PAW, Γ point, dipole correction) then relaxed it for up to 12 steps, towards 0.12 eV/Å. Atoms tagged 0 stayed where the potentials put them, and those tagged 2 moved as one body. The undoped stacks' and crystalline oxides' values were calculated beforehand in the DFT code, with the same PAW files. A threshold shift is the vacuum step of a blank, which is the same stack with a layer of HfO₂, less this stack's.", "check_against_measurements": "This method missed its check: for six elements, differences between mean shifts were 0.32 V off, where 0.25 was allowed and predicting no change gives 0.44. That supports a large change's direction, and not its size. The other quantities are unchecked. No measured shift was compared for Na.", "limits": "There is no silicon channel, gate metal or fixed charge, and the layer was put at the interface by hand. The potentials have no explicit long-range electrostatics. PET-MAD's energies favour large dipoles more than r²SCAN's do, so it probably exaggerates differences between layers. The slab's free faces can set its gap. The melt's height is fixed by an assumed volume for each oxide, which the added thickness mostly repeats.", "note": "This is one small glass. Its step scatters from glass to glass by 0.6 to 1.2 V, depending on the layer, so only the mean of many is a prediction. A state's shares are as the DFT code divides it among the atoms, and another division would give other shares.", "zero_of_the_shifts": "The blank only adds HfO₂ to HfO₂, which should shift nothing, yet its vacuum step lies 0.26 ± 0.05 V from that of the stack with no layer, for an unknown cause. So the zero of these shifts is unsure by about that much, and those from the blank were mostly more negative than the measured ones.", "threshold_shift_of_all_cells_V": {"mean": -1.167, "standard_error": 0.083, "cells": 125, "mean_from_the_stack_with_no_layer": -0.897}, "r2SCAN": {"vacuum_step_hafnia_less_silica_eV": -0.273, "slab_gap_eV": 3.806, "highest_filled_state_shares": {"O": 0.94, "Si": 0.0, "Hf": 0.03, "La": 0.02, "Na": 0.01}, "lowest_empty_state_shares": {"O": 0.65, "Si": 0.28, "Hf": 0.0, "La": 0.02, "Na": 0.06}, "threshold_shift_V": -1.22, "largest_force_left_eV_per_angstrom": 0.071, "dopants": {"La": {"effective_coordination_number": 5.34, "oxygen_bond_angstrom": 2.457, "share_of_its_oxygens_on_Si": 0.63, "share_of_its_oxygens_on_Hf": 0.47}, "Na": {"effective_coordination_number": 3.75, "oxygen_bond_angstrom": 2.349, "share_of_its_oxygens_on_Si": 0.69, "share_of_its_oxygens_on_Hf": 0.38}}, "Si_O_Si_bridges": 42, "oxygens_on_one_Si": 12, "O_O_bonds": 0}, "HSE06_on_that_structure": {"vacuum_step_hafnia_less_silica_eV": -0.399, "slab_gap_eV": 4.782}, "structure_from_the_learned_potentials": {"cell_angstrom": [10.5, 10.5, 29.0], "elements": "O Si Si O O Si Si O O Si O O Si O O O O O Si O O O O O O O O O Si O O Si O O O Si Si O O O Si O O O Si O O Si O O Si Si Si O Si O O O O Si O O Si Si Si O Si Si O O O O Hf Hf O Hf Hf O O O Hf Hf O O O O O O O O O O Hf O O O Hf Hf Hf O O O O O O Hf O Hf O O O O O O O O O Hf Hf Hf O O O Hf O O O Hf O O Hf Hf Hf O O Hf O O Hf O O Hf O Hf La Na O La Na O O Na O Na La La O O O O", "tags": "1000101111101001001100001010101011101111000010000101110001101010001001101211121122121222121222211212211122211212112222212111111212112122221111221111111111111111", "positions_angstrom": [[10.164, 0.194, 9.926], [2.773, 7.508, 6.186], [5.548, 6.995, 6.99], [3.584, 1.217, 7.931], [2.886, 0.737, 10.458], [3.217, 6.475, 8.696], [0.659, 4.054, 9.941], [3.559, 0.906, 13.104], [6.478, 1.935, 13.429], [8.196, 1.888, 15.721], [7.42, 2.509, 9.462], [2.497, 7.604, 7.785], [2.88, 0.062, 11.957], [8.548, 8.969, 6.028], [0.393, 4.509, 6.765], [9.481, 9.039, 11.738], [6.854, 7.806, 7.502], [10.115, 5.268, 9.128], [3.137, 1.919, 9.379], [3.964, 6.544, 12.678], [9.142, 8.653, 8.598], [6.147, 5.694, 6.228], [2.276, 0.732, 5.798], [8.913, 0.657, 7.565], [1.766, 2.911, 9.324], [10.33, 0.14, 5.421], [3.592, 9.019, 11.706], [8.212, 4.478, 7.472], [8.933, 10.455, 10.981], [4.796, 1.503, 5.648], [10.168, 3.255, 10.987], [2.027, 4.667, 6.718], [3.119, 6.774, 10.276], [9.643, 5.104, 12.851], [7.67, 10.499, 9.877], [0.05, 9.358, 9.019], [5.981, 3.383, 9.613], [9.481, 1.594, 16.726], [8.328, 0.54, 14.736], [4.792, 1.627, 18.578], [6.69, 4.342, 6.929], [7.545, 0.778, 5.305], [4.416, 7.71, 6.034], [2.776, 3.269, 6.309], [7.444, 0.634, 13.34], [5.593, 3.934, 8.071], [2.401, 5.958, 5.75], [9.656, 5.201, 7.58], [9.346, 6.672, 6.969], [6.874, 9.661, 13.123], [8.824, 0.057, 6.033], [3.032, 7.467, 11.749], [0.607, 8.808, 11.637], [0.909, 8.479, 10.057], [1.202, 10.078, 6.126], [2.55, 5.073, 8.206], [4.798, 6.534, 8.35], [1.418, 4.829, 11.191], [4.48, 2.685, 9.936], [6.364, 1.635, 6.062], [6.221, 4.318, 10.879], [6.475, 1.238, 7.644], [0.291, 4.134, 12.305], [3.366, 1.736, 6.415], [7.773, 1.135, 8.627], [0.888, 9.844, 7.716], [4.808, 6.0, 14.037], [8.456, 7.984, 7.294], [6.737, 3.186, 5.817], [2.866, 4.033, 15.955], [8.557, 0.991, 12.134], [1.851, 8.677, 5.532], [4.299, 3.338, 19.517], [4.51, 2.146, 23.269], [8.599, 3.218, 14.908], [8.203, 3.386, 19.555], [1.073, 8.603, 19.574], [2.759, 0.997, 23.694], [0.373, 4.215, 17.677], [9.658, 9.76, 20.086], [2.756, 10.063, 22.166], [6.262, 10.062, 22.164], [9.343, 6.789, 15.747], [4.509, 3.398, 21.688], [4.649, 4.503, 17.951], [6.262, 8.689, 23.634], [9.76, 8.688, 23.646], [8.02, 8.65, 21.683], [7.675, 1.576, 18.919], [2.757, 6.25, 23.695], [6.301, 9.702, 19.806], [4.51, 0.674, 21.879], [9.757, 4.808, 22.17], [8.009, 5.926, 21.875], [6.26, 0.997, 23.693], [2.784, 9.902, 20.068], [7.968, 8.388, 19.452], [4.509, 7.396, 23.266], [3.139, 5.731, 16.952], [1.001, 8.65, 21.683], [8.012, 3.4, 21.686], [2.418, 2.309, 19.149], [6.242, 7.129, 19.928], [8.034, 4.668, 18.014], [1.008, 0.677, 21.877], [2.756, 4.809, 22.173], [4.508, 5.924, 21.88], [0.949, 3.697, 19.533], [6.261, 4.284, 19.981], [6.261, 3.438, 23.641], [2.625, 7.418, 19.416], [8.011, 0.677, 21.874], [2.731, 1.219, 16.316], [9.955, 7.438, 19.024], [1.008, 3.399, 21.69], [2.755, 8.689, 23.634], [6.259, 6.248, 23.693], [8.011, 2.144, 23.268], [6.259, 4.81, 22.17], [6.277, 5.809, 18.428], [4.51, 8.649, 21.683], [4.702, 7.017, 17.811], [1.328, 6.498, 16.969], [6.258, 0.292, 17.886], [7.665, 7.172, 17.783], [10.033, 2.216, 19.599], [9.748, 4.721, 20.104], [8.011, 7.396, 23.266], [0.964, 10.174, 18.187], [9.755, 3.436, 23.644], [9.56, 0.607, 18.508], [2.885, 0.603, 18.209], [1.006, 7.397, 23.267], [2.744, 4.626, 20.04], [9.756, 6.244, 23.695], [9.759, 10.058, 22.168], [9.759, 0.993, 23.695], [1.007, 5.925, 21.879], [4.435, 8.307, 19.5], [6.329, 6.545, 14.103], [4.324, 9.685, 18.015], [9.76, 6.073, 17.488], [2.759, 3.439, 23.645], [1.008, 2.143, 23.272], [0.908, 2.873, 15.716], [3.85, 4.289, 11.679], [1.466, 7.573, 12.338], [4.493, 2.237, 14.931], [4.156, 8.68, 16.017], [4.934, 4.381, 13.844], [3.877, 6.548, 15.253], [0.546, 6.425, 14.373], [1.111, 3.423, 13.473], [5.868, 9.286, 11.207], [7.43, 4.237, 13.067], [7.597, 8.383, 15.295], [1.314, 10.138, 12.229], [6.706, 1.847, 16.398], [6.098, 9.704, 16.197], [8.163, 9.736, 17.897]]}, "structure_after_r2SCAN": {"cell_angstrom": [10.5, 10.5, 29.0], "elements": "O Si Si O O Si Si O O Si O O Si O O O O O Si O O O O O O O O O Si O O Si O O O Si Si O O O Si O O O Si O O Si O O Si Si Si O Si O O O O Si O O Si Si Si O Si Si O O O O Hf Hf O Hf Hf O O O Hf Hf O O O O O O O O O O Hf O O O Hf Hf Hf O O O O O O Hf O Hf O O O O O O O O O Hf Hf Hf O O O Hf O O O Hf O O Hf Hf Hf O O Hf O O Hf O O Hf O Hf La Na O La Na O O Na O Na La La O O O O", "tags": "1000101111101001001100001010101011101111000010000101110001101010001001101211121122121222121222211212211122211212112222212111111212112122221111221111111111111111", "positions_angstrom": [[10.122, 0.169, 9.926], [2.773, 7.508, 6.186], [5.548, 6.995, 6.99], [3.584, 1.217, 7.931], [2.821, 0.707, 10.406], [3.217, 6.475, 8.696], [0.637, 4.017, 9.866], [3.49, 0.831, 13.03], [6.285, 1.944, 13.189], [7.862, 1.776, 15.519], [7.396, 2.502, 9.462], [2.497, 7.604, 7.785], [2.792, 0.009, 11.892], [8.548, 8.969, 6.028], [0.393, 4.509, 6.765], [9.406, 8.992, 11.698], [6.854, 7.806, 7.502], [10.115, 5.268, 9.128], [3.111, 1.908, 9.364], [3.846, 6.462, 12.562], [9.142, 8.653, 8.598], [6.147, 5.694, 6.228], [2.276, 0.732, 5.798], [8.913, 0.657, 7.565], [1.764, 2.903, 9.236], [10.33, 0.14, 5.421], [3.476, 8.968, 11.63], [8.212, 4.478, 7.472], [8.863, 10.411, 10.955], [4.796, 1.503, 5.648], [10.084, 3.138, 10.75], [2.027, 4.667, 6.718], [3.019, 6.73, 10.246], [9.509, 4.881, 12.732], [7.629, 10.467, 9.817], [0.05, 9.358, 9.019], [5.956, 3.371, 9.614], [9.126, 1.422, 16.509], [7.968, 0.434, 14.543], [4.324, 1.455, 18.188], [6.69, 4.342, 6.929], [7.545, 0.778, 5.305], [4.416, 7.71, 6.034], [2.776, 3.269, 6.309], [7.217, 0.628, 13.082], [5.593, 3.934, 8.071], [2.401, 5.958, 5.75], [9.656, 5.201, 7.58], [9.346, 6.672, 6.969], [6.697, 9.671, 12.705], [8.824, 0.057, 6.033], [2.911, 7.424, 11.708], [0.528, 8.778, 11.619], [0.893, 8.464, 10.046], [1.202, 10.078, 6.126], [2.55, 5.073, 8.206], [4.798, 6.534, 8.35], [1.326, 4.704, 11.192], [4.457, 2.66, 9.924], [6.364, 1.635, 6.062], [6.154, 4.358, 10.84], [6.475, 1.238, 7.644], [0.126, 3.895, 12.161], [3.366, 1.736, 6.415], [7.773, 1.135, 8.627], [0.888, 9.844, 7.716], [4.486, 5.906, 13.996], [8.456, 7.984, 7.294], [6.737, 3.186, 5.817], [2.413, 3.934, 15.765], [8.501, 1.001, 12.058], [1.851, 8.677, 5.532], [3.825, 3.147, 19.157], [4.034, 1.89, 22.91], [8.352, 3.112, 14.768], [7.735, 3.166, 19.206], [0.61, 8.345, 19.199], [2.283, 0.742, 23.334], [-0.091, 4.055, 17.362], [9.19, 9.495, 19.741], [2.281, 9.808, 21.806], [5.786, 9.806, 21.805], [8.851, 6.601, 15.363], [4.033, 3.143, 21.328], [4.194, 4.336, 17.634], [5.786, 8.433, 23.275], [9.284, 8.432, 23.286], [7.544, 8.395, 21.323], [7.226, 1.326, 18.642], [2.281, 5.994, 23.335], [5.83, 9.471, 19.455], [4.034, 0.419, 21.519], [9.281, 4.552, 21.811], [7.533, 5.671, 21.515], [5.784, 0.741, 23.333], [2.32, 9.616, 19.712], [7.514, 8.155, 19.11], [4.033, 7.141, 22.906], [2.623, 5.638, 16.757], [0.525, 8.395, 21.323], [7.536, 3.145, 21.326], [1.943, 2.098, 18.774], [5.81, 6.901, 19.596], [7.568, 4.444, 17.655], [0.532, 0.422, 21.517], [2.28, 4.554, 21.813], [4.032, 5.668, 21.52], [0.473, 3.478, 19.187], [5.797, 4.057, 19.627], [5.785, 3.183, 23.281], [2.161, 7.165, 18.899], [7.535, 0.422, 21.514], [2.338, 0.988, 16.005], [9.483, 7.205, 18.674], [0.532, 3.144, 21.33], [2.279, 8.434, 23.274], [5.783, 5.993, 23.333], [7.535, 1.889, 22.908], [5.783, 4.555, 21.81], [5.832, 5.598, 18.086], [4.034, 8.393, 21.323], [4.302, 6.85, 17.484], [0.79, 6.36, 16.581], [5.803, 0.121, 17.588], [7.227, 6.966, 17.439], [9.571, 1.995, 19.276], [9.264, 4.49, 19.756], [7.535, 7.141, 22.906], [0.501, 9.938, 17.851], [9.279, 3.181, 23.284], [9.11, 0.376, 18.225], [2.422, 0.373, 17.88], [0.53, 7.142, 22.907], [2.269, 4.417, 19.676], [9.28, 5.989, 23.335], [9.284, 9.803, 21.808], [9.283, 0.738, 23.336], [0.531, 5.669, 21.519], [3.988, 8.092, 19.14], [5.982, 6.485, 14.155], [3.886, 9.488, 17.683], [9.264, 5.868, 17.109], [2.283, 3.184, 23.286], [0.532, 1.888, 22.912], [0.567, 2.643, 15.462], [3.734, 4.212, 11.63], [1.357, 7.529, 12.315], [4.235, 2.127, 14.842], [3.696, 8.642, 15.618], [4.663, 4.3, 13.803], [3.378, 6.436, 15.049], [0.255, 6.341, 14.209], [0.881, 3.003, 13.227], [5.708, 9.267, 10.827], [7.225, 4.276, 13.079], [7.237, 8.355, 15.094], [1.231, 10.11, 12.205], [6.37, 1.78, 16.172], [5.609, 9.729, 15.806], [7.696, 9.524, 17.533]]}, "run_times": ["melt and quench of 2 cells with the learned potential PET-MAD, 64 runs (160 atoms): 2,275 to 6,032 s each on 4 vCPUs (AMD EPYC, Intel Xeon).", "r²SCAN relaxation, 125 runs (160 atoms): 146 to 963 s each on 16 vCPUs (AMD EPYC, Intel Xeon).", "HSE06 single point, 4 runs (160 atoms): 442 to 851 s each on 16 vCPUs (AMD EPYC, Intel Xeon)."]}